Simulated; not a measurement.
{"formula": "Lu3Y13O24", "space_group": "P1", "property": "large polarons", "method": {"name": "r²SCAN, by Fröhlich's model and Feynman's solution of it, from the band masses, the Born charges and the vibrations at Γ", "program": "dft", "known_error": "In our tests on six simple semiconductors and halides, the electrons' coupling lay within 20% of the value that follows from measurements in five (listed by Devreese, arXiv:cond-mat/0004497) and was half of it in CuCl (whose measured phonon we took from memory), and holes, edges of d or f bands and compounds of Pb, Bi or Po weren't tested."}, "notes": ["r²SCAN puts lutetium's filled 4f level too high, which may make the holes too heavy. In our tests on 66 wide-gap oxides of Lu, their conductivity mass in r²SCAN was typically 1.5 times that on HSE06's bands, and in 20 it was over twice that.", "Masses are in electron masses, at the polar phonons' energy from each band edge, and α is the Fröhlich coupling. The model leaves out short-range forces, which can trap a carrier whatever its α.", "The remaining notes are on the crystal's structure and ground state.", "The gap in r²SCAN is typically 20 to 30% too narrow, by our tests."], "values": {"electron_frohlich_coupling": 1.88, "electron_polaron_binding_meV": 139, "electron_polaron_mass_m_e": 0.79, "hole_frohlich_coupling": 7.53, "hole_polaron_binding_meV": null, "hole_polaron_mass_m_e": null, "mean_longitudinal_polar_phonon_meV": 72}, "structure": {"cell": {"a": 9.138, "b": 9.146, "c": 9.151, "alpha": 109.48, "beta": 109.45, "gamma": 109.39}, "sites": [["Lu", "1a", 0, 0, 0], ["Lu", "1a", 0.2162, 0.7524, 0.9674], ["Lu", "1a", 0.4993, 0.0006, 0.4986], ["Y", "1a", 0.034, 0.7849, 0.2489], ["Y", "1a", 0.2487, 0.0323, 0.7827], ["Y", "1a", 0.2493, 0.5347, 0.2819], ["Y", "1a", 0.2829, 0.25, 0.5318], ["Y", "1a", 0.4667, 0.7191, 0.7503], ["Y", "1a", 0.4977, 0.5006, 1], ["Y", "1a", 0.5308, 0.2813, 0.2499], ["Y", "1a", 0.7158, 0.7511, 0.4684], ["Y", "1a", 0.7488, 0.9673, 0.2167], ["Y", "1a", 0.7504, 0.4681, 0.7186], ["Y", "1a", 0.782, 0.2488, 0.0321], ["Y", "1a", 0.9657, 0.217, 0.7507], ["Y", "1a", 0.9999, 0.5011, 0.5013], ["O", "1a", 0.0143, 0.4729, 0.7453], ["O", "1a", 0.0328, 0.0441, 0.2682], ["O", "1a", 0.043, 0.2684, 0.0329], ["O", "1a", 0.2273, 0.2705, 0.759], ["O", "1a", 0.2287, 0.4592, 0.4893], ["O", "1a", 0.2372, 0.7711, 0.7308], ["O", "1a", 0.2637, 0.9887, 0.5319], ["O", "1a", 0.2674, 0.0299, 0.0428], ["O", "1a", 0.2748, 0.7661, 0.2277], ["O", "1a", 0.457, 0.49, 0.2292], ["O", "1a", 0.4644, 0.7407, 0.0108], ["O", "1a", 0.4899, 0.2258, 0.4579], ["O", "1a", 0.5082, 0.7764, 0.5423], ["O", "1a", 0.5301, 0.2606, 0.9893], ["O", "1a", 0.5421, 0.5119, 0.7725], ["O", "1a", 0.724, 0.2352, 0.7681], ["O", "1a", 0.7319, 0.9669, 0.957], ["O", "1a", 0.7358, 0.0117, 0.4679], ["O", "1a", 0.7612, 0.23, 0.272], ["O", "1a", 0.7702, 0.5421, 0.5111], ["O", "1a", 0.7705, 0.7296, 0.2394], ["O", "1a", 0.9587, 0.733, 0.967], ["O", "1a", 0.966, 0.957, 0.732], ["O", "1a", 0.9886, 0.5326, 0.2598]], "relaxed_in": "r²SCAN", "starting_structure": "a guess, made by putting other elements into another crystal's structure, and relaxing or resizing it with learned potentials"}, "ground_state": {"method": "r²SCAN", "program": "dft", "energy_above_hull_meV_per_atom": 2, "magnetic_order": "none"}, "notes_on_the_results": {"notes": ["ε∞ is 3.78 and ε₀ is 12.8, and 1/ε∞ − 1/ε₀, as a mean over directions, is 0.187. The longitudinal polar modes that screen most lie at about 72 meV.", "Electrons, at Γ: the conductivity mass is 0.55, and α uses ⟨√m⟩² = 0.54. Summed over the polar modes, α is 1.88, and with a mean phonon of 72 meV the length √(ħ/2mω) is 9.9 Å. The polaron is bound by 139 meV, and its mass is 0.79.", "Holes, at Γ: the conductivity mass is 8.2, and α uses ⟨√m⟩² = 8.6, over 2 bands. Summed over the polar modes, α is 7.53, and with a mean phonon of 72 meV the length √(ħ/2mω) is 2.5 Å. The polaron is bound by 647 meV, and its mass is 230. With the band's anisotropy, the coupling adds to the polaron's mass, to first order, as α = 8.64 would in a round band. The bands' mixing, which is left out, would make the polaron heavier. By direction and band, the masses run from about 2.5 to 39 or more, so one mass stands for them only roughly. The polaron's binding and mass count as no value, since so strongly coupled a carrier may well trap itself and hop, which a large polaron's model doesn't describe. Many carriers would lie further from the edge than the band was followed, so the conductivity mass and the polaron's mass are rough.", "Each band within 0.12 eV of an edge is calculated out to 0.4 Å⁻¹ from it, and interpolated smoothly between the calculated directions. The conductivity mass is from the carriers' mean squared speed in those bands, by Boltzmann's weights. Their kT is set to two fifths of the phonons' energy, so that a parabolic band's current would be carried at that energy.", "For the coupling and the range of masses, a band is taken as a parabola in each direction, which understates α and the polaron's mass where it flattens further out. Where it doesn't reach the phonons' energy, the parabola is fitted where it comes nearest to that, and is rough. In the coupling, a split-off band counts by its Boltzmann factor at 300 K, or is left out if it's over 0.04 eV away and flat in some direction. A polaron's mass is the conductivity mass times the factor that Feynman's whole solution gives for the ellipsoid that best fits its band."]}, "run_times": {"this_property": ["r²SCAN DFPT Γ-point phonons, permittivity and Born charges with their ground state (40 atoms, 3×3×3 k-mesh, further k-points of its own for the field's response): 9.3 min on 16 vCPUs (Intel Xeon).", "r²SCAN single point with band energies (40 atoms, 3×3×3 k-mesh, bands at 189 k-points): 4.8 min on 16 vCPUs (Intel Xeon).", "Together these used 3.8 vCPU-hours."]}}